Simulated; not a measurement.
{"formula": "CsCaCrCl6", "space_group": "P312", "property": "Bader charges", "method": {"name": "r²SCAN+U+rVV10 (U = 1 eV on Cr), with Bader's analysis of the density", "program": "our DFT code", "known_error": "In our tests on over 100 crystals, our DFT code's and VASP's mean charges of an element differed by 0.01 e in the median, and by about 0.3 e at most, in perchlorates, where our DFT code's match a calculation with all the electrons."}, "notes": ["A Bader charge is not an oxidation state: in a salt it's usually smaller, and in an alloy it also counts how the atoms share the space.", "Our own script averages the atoms' charges, and gives any maximum of the density on a bond between two like atoms of a non-metal or metalloid to those atoms.", "The remaining notes are on the crystal's structure and ground state.", "In our tests on five chlorides and bromides, the gap in r²SCAN with a U was up to 1.5 eV too narrow.", "r²SCAN+U+rVV10 can choose the wrong magnetic order, or give one to a crystal that really has none."], "caution": "The crystal's structure or ground state is in some doubt; see the notes after the results.", "structure": {"cell": {"a": 6.644, "c": 7.594}, "sites": [["Cs", "1a", 0, 0, 0], ["Ca", "1d", "1/3", "2/3", 0.5], ["Cr", "1f", "2/3", "1/3", 0.5], ["Cl", "6l", 0.3844, 0.0394, 0.6835]], "relaxed_in": "r²SCAN+U+rVV10 (U = 1 eV on Cr)", "starting_structure": "a calculated one from the Alexandria database"}, "values": {"mean_charges_e": {"Cs": 0.9, "Ca": 1.59, "Cr": 1.68, "Cl": -0.7}, "mean_basin_volumes_Å3": {"Cs": 38.7, "Ca": 13.1, "Cr": 9.2, "Cl": 32.7}}, "ground_state": {"method": "r²SCAN+U+rVV10", "program": "our DFT code", "energy_above_hull_meV_per_atom": 57, "magnetic_order": "ferromagnetic", "kind_of_order_is_decided_in_this_method": false}, "notes_on_the_results": {"notes": ["The basins leave out 11% of the cell, where the density is under 0.001 electrons per bohr³.", "The remaining notes are on the crystal's structure and ground state.", "The magnetic order is undecided, since the lowest states are too close to rank with confidence."]}, "run_times": {"this_property": ["Our DFT code, r²SCAN+U+rVV10 single point with Bader charges (9 atoms, 150 k-points, spin-polarised): 1.9 min on 4 vCPUs (Intel Xeon)."]}}